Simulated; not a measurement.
{"formula": "Ca2SnSe4", "space_group": "Pbam", "property": "band gap", "method": {"name": "HSE06, without phonons or spin–orbit coupling, but for the values that name the coupling", "program": "dft", "known_error": "In our tests on 27 semiconductors to which it gave under 1 eV, HSE06 missed the measured gap by 0.2 eV on average."}, "notes": ["HSE06's band edges were sought on its k-mesh, at points where the ground state's bands lie at or near their edges, and where its own levels pointed to a narrower gap. So a place that symmetry doesn't fix is usually taken from those bands, and is only rough.", "The change that spin–orbit coupling makes to the gap is from HSE06 made self-consistent with it.", "Coordinates of k are in the reciprocal axes of the conventional cell."], "caution": "The crystal's structure or ground state is in some doubt; see the notes after the results.", "structure": {"cell": {"a": 7.417, "b": 11.839, "c": 4.124}, "sites": [["Ca", "4g", 0.0972, 0.3149, 0], ["Sn", "2b", 0, 0, 0.5], ["Se", "4g", 0.2383, 0.0517, 0], ["Se", "4h", 0.1245, 0.7928, 0.5]], "relaxed_in": "r²SCAN+rVV10", "starting_structure": "a calculated one from the Alexandria database"}, "values": {"band_gap_eV": 0.82, "gap_type": "indirect", "valence_top_at": "near k = (0, 0.47, 0.22)", "conduction_bottom_at": "zone-boundary point k = (0, 0, 0.5)", "least_direct_gap_eV": 0.91, "least_direct_gap_at": "zone-boundary point k = (0, 0, 0.5)", "band_gap_with_spin_orbit_eV": 0.78, "least_direct_gap_with_spin_orbit_eV": 0.89}, "ground_state": {"method": "r²SCAN+rVV10", "program": "dft", "energy_above_hull_meV_per_atom": 49, "band_gap_eV": 0.39, "band_gap_with_spin_orbit_eV": 0.34, "magnetic_order": "none"}, "notes_on_the_results": {"notes": ["The remaining notes are on the crystal's structure and ground state.", "Another structure of this formula, one built by analogy with a form of Ca₂SiSe₄, in space group Pnma, lies 12 meV per atom below the crystal."]}, "run_times": {"this_property": ["HSE06 single point with band energies, 2 runs (14 atoms): 35 s (18 k-points, bands at 2 k-points) and 63 s (48 k-points, bands at 1 k-point) on 16 vCPUs (Intel Xeon).", "HSE06+SOC single point with band energies (14 atoms, 18 k-points, bands at 2 k-points): 1.7 min on 32 vCPUs (Intel Xeon).", "Together these used 80 vCPU-minutes."]}}